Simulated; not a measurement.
{"formula": "CuAu2", "space_group": "I4/mmm", "property": "plasma frequency and Fermi velocity", "method": {"name": "r²SCAN", "program": "The DFT code and BoltzTraP2 26.3.1", "known_error": "In our tests on 28 metals, its plasma frequencies missed the measured ones by 13% in the median and were mostly too high, most of all in the magnets Fe and FeSn, at 1.7 and 2.6 times the measured."}, "notes": ["BoltzTraP2 interpolated the bands from 351 irreducible k-points. The sums over the Fermi surface are at 300 K, without spin–orbit coupling. The plasma frequency is Drude's, unscreened. All electrons are taken to have one mean free path λ, which isn't calculated. Correlations that make electrons heavier are left out."], "structure": {"cell": {"a": 2.853, "c": 11.478}, "sites": [["Cu", "2a", 0, 0, 0], ["Au", "4e", 0, 0, 0.3457]], "relaxed_in": "r²SCAN", "starting_structure": "a calculated one from the Alexandria database"}, "values": {"plasma_frequency_eV": 8.26, "rms_fermi_velocity_1e5_m_per_s": 12.2, "resistivity_times_mean_free_path_1e-16_ohm_m2": 9.01, "lowest_plasma_frequency_eV": 8.25, "highest_plasma_frequency_eV": 8.28, "resistivity_times_mean_free_path_along_best_axis_1e-16_ohm_m2": 8.87, "resistivity_times_mean_free_path_along_worst_axis_1e-16_ohm_m2": 9.31}, "ground_state": {"method": "r²SCAN", "program": "dft", "energy_above_hull_meV_per_atom": 0, "magnetic_order": "none"}, "notes_on_the_results": {"notes": ["The plasma frequency is 8.25 eV in the ab plane and 8.28 along c, with a root mean square of 8.26. On their own k-mesh, these sums have 0.27 states per eV and atom at the Fermi level.", "The resistivity times λ is 8.87 × 10⁻¹⁶ Ω m² in the ab plane and 9.31 along c, with a harmonic mean of 9.01.", "The remaining notes are on the crystal's structure and ground state.", "The crystal's relaxation began in space group Immm with 3 atoms in the primitive cell, and ended within 0.03 Å of the higher symmetry of space group I4/mmm."]}, "run_times": {"this_property": ["r²SCAN single point with band energies, 3 runs (3 atoms, 1,125 k-points): from 9 s (bands at 157 k-points) to 12 s (bands at 320 k-points) on 4 vCPUs (Intel Xeon), summing to 31 s.", "BoltzTraP2, band interpolation and Boltzmann transport, 2 runs (3 atoms, 3 bands): 8 s (351 irreducible k-points) and 9 s (157 irreducible k-points) on 4 vCPUs (AMD EPYC).", "Together these used 3.2 vCPU-minutes."]}}